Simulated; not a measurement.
{"formula": "Ni3TeO6", "space_group": "R3", "property": "sound speeds, the Debye temperature, and rough estimates of the thermal conductivity", "method": {"name": "Christoffel's equation for sound, starting from the crystal as relaxed in r²SCAN", "program": "VASP 6.6.1", "run_in": "r²SCAN", "by_quantity": ["Debye temperature, longitudinal speed of sound, transverse speed of sound: r²SCAN, from the elastic constants"], "in_general": "The elastic constants, from strained cells in the ground state's own method, give the speeds and the Debye temperature. Cahill's model gives the conductivity of a glass, and Slack's formula a rough one for the crystal, with no scattering calculated and the anharmonicity guessed from Poisson's ratio. In our test on 51 measured crystals, with r²SCAN's elastic constants, Slack's was typically off by a factor of 2.6, either way. The ground state's own program gives the stresses. Our own scripts fit the elastic constants to them, and apply the published formulas."}, "values": {"longitudinal_sound_speed_of_a_polycrystal_in_km/s": 6.84, "shear_sound_speed_of_a_polycrystal_in_km/s": 3.66, "Debye_mean_of_the_sound_speeds_in_km/s": 4.09, "highest_sound_speed_in_any_direction_in_km/s": 6.99, "lowest_sound_speed_in_any_direction_in_km/s": 3.61, "acoustic_impedance_of_a_polycrystal_in_MRayl": 44.0, "Debye_temperature_from_the_elastic_constants_in_K": 559, "least_lattice_thermal_conductivity_at_300_K_by_Cahill's_model_in_W/(m_K)": 1.33, "lattice_thermal_conductivity_at_300_K_by_Slack's_formula_in_W/(m_K)": 10.8}, "structure": {"cell": {"a": 5.097, "c": 13.772}, "sites": [["Ni", "3a", 0, 0, 0], ["Ni", "3a", 0, 0, 0.2017], ["Ni", "3a", 0, 0, 0.4937], ["Te", "3a", 0, 0, 0.6935], ["O", "9b", 0.0298, 0.6883, 0.763], ["O", "9b", 0.0388, 0.3701, 0.2682]], "relaxed_in": "r²SCAN", "starting_structure": "a measured one from the Crystallography Open Database"}, "notes_on_the_results": {"notes": ["Sound, from the elastic constants by VASP's r²SCAN: in a polycrystal 6.84 km/s lengthwise and 3.66 in shear, from a bulk modulus of 186 GPa, a shear modulus of 86.1 GPa and a density of 6.43 g/cm³. Its acoustic impedance is 44.0 MRayl.", "The three waves' speeds in km/s are 6.99, 3.72 and 3.61 along a; 6.56, 3.67 and 3.67 along c. Over all directions they range from 3.61 to 6.99.", "Debye temperature: 559 K, from a mean speed of 4.09 km/s, which is over the single crystal's directions and weights the slowest waves most.", "Cahill's model gives 1.33 W/(m K) at 300 K for the conductivity that its lattice would have as a glass, which is roughly the least that it could have.", "Slack's formula gives 11 W/(m K) at 300 K, for 10 atoms in the primitive cell and a Grüneisen parameter of 1.77, which is only guessed from Poisson's ratio, 0.30. No scattering of phonons was calculated."]}, "run_times": {"this_calculation": ["The learned potential PET-OMat, finite-difference Hessian to precondition DFT's relaxation, 5 runs (10 atoms): 9 to 11 s each on 4 vCPUs (AMD EPYC), summing to 50 s.", "VASP, r²SCAN relaxation in a fixed cell for the elastic constants, 5 runs (10 atoms, 6×6×6 k-mesh, spin-polarised): from 7.4 min (2 steps) to 39 min (4 steps) on 16 vCPUs (AMD EPYC), summing to 2.1 h.", "Together these used 34 vCPU-hours."]}}